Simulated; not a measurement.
{"formula": "C17H11N3O3", "space_group": "P2_1", "property": "refractive index and optical absorption", "method": {"name": "r²SCAN+rVV10 by independent particles, moved to HSE06's gap, without excitons, local fields, phonons or spin–orbit coupling", "program": "dft", "known_error": "In our tests on three crystals of molecules or rare-gas atoms the refractive index was 6 to 9% too high, partly because their relaxed cells are denser than the measured ones."}, "notes": ["Local fields, which are strong in a molecule or a molecular ion, would lower the index most along its bonds, and can halve the birefringence, though they hardly changed a carbonate's.", "The onsets rest on HSE06's gap, which is too narrow in such crystals, and leave out excitons, which lower a real edge and so take back much of that error, or reverse it. In our two tests, that gap lay 0.3 and 0.4 eV above the measured edge of absorption.", "Coordinates of k are in the reciprocal axes of the conventional cell."], "caution": "The crystal's structure or ground state is in some doubt; see the notes after the results.", "values": {"refractive_index_at_long_wavelengths": 1.97, "electronic_permittivity": 3.88, "refractive_index_at_589_nm": 2.13, "refractive_index_at_589_nm_by_polarisation": {"at 21° from a": 1.66, "along b": 2.1, "at 16° from c": 2.55}, "birefringence_at_long_wavelengths": 0.626, "birefringence_at_589_nm": 0.891, "abbe_number": null, "onset_of_direct_absorption_at_1_per_μm_eV": 2.73, "onset_above_band_gap_eV": 0.04, "onset_of_direct_absorption_at_10_per_μm_eV": 2.74, "direct_absorption_at_589_nm_per_μm": 0, "efficiency_of_an_ideal_solar_cell_0.5_μm_thick_by_direct_absorption_percent": 4.2}, "structure": {"cell": {"a": 3.814, "b": 14.672, "c": 11.284, "beta": 95.02}, "sites": [["C", "2a", -0.0058, 0, 0.3965], ["C", "2a", 0.0397, 0.3152, 0.0945], ["C", "2a", 0.0511, 0.496, 0.482], ["C", "2a", 0.0564, 0.0666, 0.5945], ["C", "2a", 0.1474, 0.0755, 0.3504], ["C", "2a", 0.1741, 0.4063, 0.0665], ["C", "2a", 0.1786, 0.4887, 0.1295], ["C", "2a", 0.2186, 0.1453, 0.549], ["C", "2a", 0.2575, 0.307, 0.9069], ["C", "2a", 0.2676, 0.1479, 0.4252], ["C", "2a", 0.2938, 0.4023, 0.9544], ["C", "2a", 0.3057, 0.5661, 0.0746], ["C", "2a", 0.4195, 0.4786, 0.9], ["C", "2a", 0.4215, 0.5612, 0.9613], ["C", "2a", 0.4474, 0.7923, 0.543], ["C", "2a", 0.4407, 0.2236, 0.3808], ["C", "2a", 0.4825, 0.2854, 0.5768], ["H", "2a", 0.0929, 0.4437, 0.6611], ["H", "2a", 0.1347, 0.2552, 0.749], ["H", "2a", 0.1789, 0.4381, 0.4449], ["H", "2a", 0.1745, 0.0816, 0.2558], ["H", "2a", 0.317, 0.6295, 0.1238], ["H", "2a", 0.3096, 0.8507, 0.5747], ["H", "2a", 0.4377, 0.8397, 0.361], ["H", "2a", 0.5111, 0.2741, 0.8984], ["H", "2a", 0.5163, 0.4738, 0.8128], ["H", "2a", 0.5184, 0.6227, 0.922], ["H", "2a", 0.4883, 0.2265, 0.2878], ["O", "2a", 0.0435, 0.3022, 0.8026], ["O", "2a", 0.1054, 0.7884, 0.8214], ["O", "2a", 0.0971, 0.2584, 0.0024], ["N", "2a", 0.0008, 0.566, 0.2844], ["N", "2a", 0.0801, 0.4886, 0.2461], ["N", "2a", 0.3227, 0.2153, 0.6224]], "relaxed_in": "r²SCAN+rVV10", "starting_structure": "a measured one from the Crystallography Open Database"}, "ground_state": {"method": "r²SCAN+rVV10", "program": "dft", "energy_above_hull_meV_per_atom": 279, "magnetic_order": "none"}, "notes_on_the_results": {"notes": ["Every transition is moved up by 0.90 eV, which makes the least direct gap 2.73 eV, as in HSE06. The band gap in HSE06 is 2.69 eV, and without phonons nothing is absorbed between the two.", "The transition across r²SCAN+rVV10's least direct gap, at the zone-boundary point k = (0.5, 0, 0), is weak: its Kane energy 2|p|²/m is 0.11 eV, as a mean over polarisations. Several states lie at each end, and the Kane energy is summed over those at one end. The first transition at that point whose mean Kane energy is 1 eV or more lies 0.55 eV higher. But absorption is strong just above that gap, so the transition across the least direct gap doesn't describe the edge.", "Up to 10 eV, the mean ε₂, smoothed by 0.1 eV, has 6 peaks, of which the lowest in energy and the most prominent are 8.1 at 3.3 eV, 2.3 at 4.1 eV, 6.1 at 5.4 eV and 3.7 at 6.1 eV.", "The mean index rises by 0.2564 from 656 to 486 nm, for an Abbe number of 4.4, which doesn't count, since the crystal absorbs at or near those wavelengths.", "Sunlight (AM1.5G) offers 4.1 mA/cm² above the band gap of 2.69 eV, of which a film 500 nm thick on a mirror, with no reflection at its front, absorbs 1.9. With only the radiative loss of a perfect absorber with that gap, a film's efficiency would be 4.2%.", "The remaining notes are on the crystal's structure and ground state.", "Its volume ends 6% smaller than in the measured structure from which it began. The calculation leaves out thermal and zero-point expansion.", "In our tests on crystals of molecules, so narrow a gap in r²SCAN+rVV10 was typically 25 to 40% narrower than HSE06's, which may itself be too narrow."]}, "run_times": {"this_property": ["HSE06 single point with band energies (68 atoms, 20 k-points, bands at 6 k-points): 46 s on 32 vCPUs (Intel Xeon).", "r²SCAN+rVV10 single point with independent-particle optics (68 atoms, 24 k-points, 12-point k-mesh for the optics, 269 bands, k·p interpolation between the k-points): 49 s on 16 vCPUs (AMD EPYC).", "r²SCAN+rVV10 single point with independent-particle optics (68 atoms, 24 k-points, 1 k-point for the optics, 87 empty bands): 46 s on 16 vCPUs (AMD EPYC).", "Together these used 50 vCPU-minutes."]}}